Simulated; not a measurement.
{"formula": "CdS", "space_group": "P6_3mc", "property": "point defect", "of": {"defect": "interstitial S"}, "method": {"name": "r²SCAN+rVV10 supercell at one k-point, searched from several starting structures in PBEsol, corrected for its size, and set against HSE06's band edges", "program": "VASP 6.6.1, with our DFT code for the band edges and the permittivity, and pydefect 0.10.1 for the correction"}, "notes": ["Charges from +2 to −2 were calculated, in a supercell of 84 atoms whose images lie 11.0 Å apart. There, at one mean-value k-point, away from Γ, VASP relaxed 19 defect structures with PBEsol, and then, with r²SCAN+rVV10, the best at each charge that the defect held. A relaxation stops, often at its first step in the second functional, once it is predicted to gain under 4 meV more in the first or 8 meV in the second, and that gain is counted. One that runs out of steps may have up to 50 meV left. The size correction (after Kumagai and Oba) uses a static permittivity of 8.8 to 8.9 by axis.", "The remaining notes are on the crystal's structure and ground state.", "A crystal with this formula and space group has been made, but this one began from another, predicted structure, and needn't have the same arrangement of atoms.", "The gap in r²SCAN+rVV10 is typically 20 to 30% too narrow, by our tests."], "caution": "Some of these results are doubtful; see the notes after them.", "values": {"host_band_gap_eV": 2.17, "stable_charges": [2, 1, 0], "transition_levels": [{"charges": "+2/+1", "above_valence_band_eV": 0.27, "below_conduction_band_eV": 1.9}, {"charges": "+1/0", "above_valence_band_eV": 0.6, "below_conduction_band_eV": 1.57}], "formation_energy_with_fermi_level_at_valence_band_top_eV": {"+2": 0.65, "+1": 0.91, "0": 1.52, "-2": 5.97}, "formation_energy_with_fermi_level_in_mid_gap_eV": 1.52, "growth_for_these_energies": {"favours_the_defect": "most", "chemical_potentials_from_elements_at_0_K_eV": {"S": 0.0}, "in_equilibrium_with": ["elemental S"]}, "opposite_growth": {"chemical_potentials_from_elements_at_0_K_eV": {"S": -1.57}, "in_equilibrium_with": ["elemental Cd"], "adds_to_formation_energy_eV": 1.57}, "unpaired_electrons": {"+2": 0, "+1": 1, "0": 0}, "capture_of_a_carrier": {"charge_before": 1, "captures": "electron", "zero_phonon_line_eV": 1.57, "relaxation_energy_eV": 0.44, "mean_phonon_energy_meV": 33, "huang_rhys_factor": null, "classical_barrier_to_nonradiative_capture_eV": 0.73, "emission_peak_if_radiative_eV": 1.13, "emission_width_at_300_K_eV": 0.38}}, "structure": {"cell": {"a": 4.139, "c": 20.245}, "sites": [["Cd", "2a", 0, 0, 0], ["Cd", "2b", "1/3", "2/3", 0.1665], ["Cd", "2b", "1/3", "2/3", 0.8332], ["S", "2a", 0, 0, 0.1252], ["S", "2b", "1/3", "2/3", 0.2917], ["S", "2b", "1/3", "2/3", 0.9584]], "relaxed_in": "r²SCAN+rVV10", "starting_structure": "a calculated one from the Alexandria database"}, "ground_state": {"method": "r²SCAN+rVV10", "program": "our DFT code", "energy_above_hull_meV_per_atom": 0, "magnetic_order": "none"}, "notes_on_the_results": {"notes": ["Aligned by the mean electrostatic potential, HSE06's valence-band top lies 0.37 eV below r²SCAN+rVV10's, and its conduction-band bottom 0.26 eV above r²SCAN+rVV10's, whose gap is 1.53 eV with the supercell's settings. Unless it is said below, a deep level stays put while those edges move, so its depth changes by that edge's shift.", "No negative state was found to be stable in the gap (though the crossing (0/−2) lies only 0.06 eV inside the conduction band).", "At a charge of 0, it has 1 S at 2.07 Å and 1 Cd at 2.50 Å, and one S atom has moved 1.1 Å away from it. At a charge of +1, with one unpaired electron and 69% of the atoms' spin on two S, it has 1 S at 2.00 Å, and one S atom has moved 0.9 Å away from it. At a charge of +2, it has 2 S at 2.10 Å, and one Cd atom has moved 1.5 Å away from it.", "At a charge of −2 it or the atoms near it can rearrange, but the best such structure that was found misses being stable by 0.12 eV where it comes nearest: it has 6 Cd at 2.59 to 2.77 Å and 3 S at 3.16 Å.", "At a charge of +1 the defect can capture an electron from the conduction-band bottom, which frees 1.57 eV. The atoms then move, by 5.7 amu^½ Å in mass-weighted distance, and give 0.44 eV to phonons, so the emission peaks at 1.13 eV. Of that relaxation, 0.09 eV is the correction for the cell's size, mostly for the ions' polarisation beyond it. The motion and its forces are only those within the cell. By the forces that set off that motion, the phonons' mean energy is 33 meV, and so the Huang–Rhys factor is 13. That makes the band 0.28 eV wide at half its height in the cold, and 0.38 eV at 300 K. The two states' parabolas cross 0.73 eV up, which is the classical barrier to capture without light. Any error in HSE06's gap passes into these energies. Stiff modes rule the phonons' mean energy, and far softer ones the atoms' motion, so that Huang–Rhys factor can't be trusted. In our tests in GaN, this method's emission peaks were 0.15 to 0.9 eV too low.", "That near the valence-band top, and at so high a charge, (+2/+1) may not lie in the gap at all, given the error of the correction for the cell's size.", "With the Fermi level at the valence-band top, the formation energy is 4.16 eV at a charge of −1. By these runs that charge is never stable, and in a larger cell the defect may not keep it.", "The level (+2/+1) lies inside r²SCAN's own valence band, and would leave the gap if it moved with that edge to HSE06's. Each charge's spin was chosen at a k-point that splits degenerate levels, and in PBEsol unless another came close there, so a higher one may be the true one. Only its likeliest places were calculated, so a lower one may have been missed. Only the nearest neighbours are listed, so longer bonds may be left out."], "on_the_method": {"known_error": "This sort of defect wasn't checked systematically, but donors' levels deeper than 0.1 eV were 0.4 eV from measured ones on average, and anion vacancies' 0.6 eV; formation energies were 0.5 eV off for Schottky and Frenkel pairs, nearly all in halides, and a like calculation of neutral oxygen vacancies was 0.8 eV off."}}, "run_times": {"this_property": ["Our DFT code, r²SCAN single point, 2 runs (12 atoms): 14 s (72 k-points) and 17 s (162 k-points) on 4 vCPUs (Intel Xeon).", "Our DFT code, r²SCAN single point with band energies, 2 runs (12 atoms, 72 k-points): 14 s (bands at 3 k-points) and 25 s (bands at 32 k-points) on 4 vCPUs (Intel Xeon).", "Our DFT code, HSE06 single point (12 atoms, 72 k-points): 48 s on 16 vCPUs (AMD EPYC).", "Our DFT code, r²SCAN single point with band energies (12 atoms, 98 k-points, bands at 4 k-points): 17 s on 4 vCPUs (AMD EPYC).", "Our DFT code, r²SCAN DFPT Γ-point phonons, permittivity and Born charges with their ground state (12 atoms, 98 k-points, 200-point k-mesh for the density and further k-points of its own for the field's response): 59 s on 16 vCPUs (AMD EPYC).", "pydefect, finite-size charge corrections, 27 runs: 2 to 4 s each on 4 vCPUs, summing to 76 s.", "Its runs, timed or not, include those on the perfect crystal, and any on an element, but not those behind its hull of competing phases."]}}